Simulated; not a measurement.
{"formula": "InGa7Sb8", "space_group": "F-43m", "property": "core-level shift in X-ray photoemission", "of": {"line": "Ga 2p", "reference": "gallium, in space group 64"}, "method": {"name": "r²SCAN without spin–orbit coupling, with a core electron taken out of one atom in a supercell of 64 atoms, and the valence electrons relaxed (ΔSCF). Our own script subtracts the reference crystal's result", "program": "VASP 6.6.1, with our DFT code and pydefect 0.10.1 for a charged supercell's images", "known_error": "In our tests on 31 lines of mostly covalent crystals with a gap and no oxygen or halogen, it missed the measured shifts by 0.3 eV on average, usually too high, and by about 0.9 in diamond, AlN and ZnS, while in ionic oxides most shifts were about 1 eV too high."}, "notes": ["The hole leaves the supercell charged. The screening part includes a correction of +0.10 eV for its periodic images, with the electrons' permittivity of 15.9 that our DFT code gives in r²SCAN.", "Counted from the valence band's top, as the known error's measurements of such crystals are too, a shift tells as much of that top as of the atom's charge. Counted from the Fermi level, as most spectra are, the line would lie higher by up to that top's real distance from the conduction band. The top is r²SCAN's, whose error differs between kinds of state, so a small shift between two crystals with unlike tops may be the functional's.", "If the valence band's top is mainly of the p states of Sb, spin–orbit coupling would raise it, and the shift with it, by tenths of an eV.", "The sites of Ga are numbered as the structure lists them, and a value without a site is the mean over its atoms.", "A positive shift is a higher binding energy than the reference's. The initial-state part is from the level's depth in the ground state, and the screening part is positive where the hole is screened less well than in the reference. Satellites, vibrations and surfaces are left out.", "The level's depth is from the crystal's own cell, and the screening part from two runs of the supercell with the same settings, with the hole and without. There the hole's atom is a species of its own, and the others may have softer PAW files.", "The reference was calculated at its measured structure.", "The remaining notes are on the crystal's structure and ground state.", "With spin–orbit coupling a gap in r²SCAN+rVV10 is usually too narrow, so it needn't be nearer the real one than the gap without."], "caution": "The crystal's structure or ground state is in some doubt; see the notes after the results.", "values": {"binding_energy_from_the_valence_band_top_eV": 1116.85, "binding_energy_shift_eV": 0.45, "initial_state_part_eV": 0.06, "screening_part_eV": 0.4, "binding_energy_from_the_valence_band_top_by_site_eV": {"Ga1": 1116.88, "Ga2": 1116.85}, "binding_energy_shift_by_site_eV": {"Ga1": 0.48, "Ga2": 0.45}, "initial_state_part_by_site_eV": {"Ga1": 0.08, "Ga2": 0.05}, "screening_part_by_site_eV": {"Ga1": 0.4, "Ga2": 0.4}, "counted_from": "the valence band's top", "reference_counted_from": "the Fermi level"}, "structure": {"cell": {"a": 12.317}, "sites": [["In", "4a", 0, 0, 0], ["Ga", "4b", 0.5, 0.5, 0.5], ["Ga", "24g", 0.0002, 0.25, 0.25], ["Sb", "16e", 0.375, 0.375, 0.375], ["Sb", "16e", 0.8707, 0.8707, 0.8707]], "relaxed_in": "r²SCAN+rVV10", "starting_structure": "an ordered model of a disordered alloy, made by putting other elements into a structure from the Materials Project or the Crystallography Open Database and relaxing it with the learned potential PET-OMat"}, "ground_state": {"method": "r²SCAN+rVV10", "program": "our DFT code", "energy_above_hull_meV_per_atom": 10, "magnetic_order": "none"}, "notes_on_the_results": {"notes": ["In r²SCAN, whose gaps are usually too narrow, the hole at Ga1 pulls an empty level down to the valence band, and 0.1 electrons fall into it. That makes the energy less sure than usual. If a real hole does so too, its line has satellites, and this is the energy of its best screened part.", "The remaining notes are on the crystal's structure and ground state.", "In r²SCAN+rVV10, a gap as narrow as this crystal's is often half the real one, or less."]}, "run_times": {"this_property": ["Our DFT code, r²SCAN DFPT permittivity and Born charges with their ground state (16 atoms, 4×4×4 k-mesh, 7×7×7 k-mesh for the density and further k-points of its own for the field's response): 1.7 min on 16 vCPUs (AMD EPYC).", "pydefect, image-charge correction: 2 s on 4 vCPUs (AMD EPYC).", "Its runs, timed or not, include those on its reference."]}}